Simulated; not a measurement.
{"formula": "Rb3Sn4Br12", "space_group": "Im-3", "property": "Bader charges", "method": {"name": "r²SCAN+rVV10, with Bader's analysis of the density", "program": "our DFT code", "known_error": "In our tests on over 100 crystals, our DFT code's and VASP's mean charges of an element differed by 0.01 e in the median, and by about 0.3 e at most, in perchlorates, where our DFT code's match a calculation with all the electrons."}, "notes": ["A Bader charge is not an oxidation state: in a salt it's usually smaller, and in an alloy it also counts how the atoms share the space.", "Our own script averages the atoms' charges, and gives any maximum of the density on a bond between two like atoms of a non-metal or metalloid to those atoms.", "Electrons between the atoms, as in an electride, count as an atom's unless the density has a maximum there.", "The values leave out spin–orbit coupling."], "caution": "The crystal's structure or ground state is in some doubt; see the notes after the results.", "structure": {"cell": {"a": 11.278}, "sites": [["Rb", "6b", 0, 0.5, 0.5], ["Sn", "8c", 0.25, 0.25, 0.25], ["Br", "24g", 0, 0.2256, 0.2836]], "relaxed_in": "r²SCAN+rVV10", "starting_structure": "a calculated one from the Alexandria database"}, "values": {"mean_charges_e": {"Rb": 0.88, "Sn": 1.26, "Br": -0.64}, "mean_basin_volumes_Å3": {"Rb": 31.8, "Sn": 21.1, "Br": 41.1}}, "ground_state": {"method": "r²SCAN+rVV10", "program": "our DFT code", "energy_above_hull_meV_per_atom": 69, "magnetic_order": "none"}, "notes_on_the_results": {"notes": ["The basins leave out 6% of the cell, where the density is under 0.001 electrons per bohr³.", "The remaining notes are on the crystal's structure and ground state.", "In our runs, under 1% of the halogen-rich crystals that began from a measured structure were metals without moments. So the real crystal may distort, split its valences or take moments, and have a gap, though HSE06 seldom opened one in such a metal's own structure."]}, "run_times": {"this_property": ["Our DFT code, r²SCAN+rVV10 single point with Bader charges (19 atoms, 5×5×5 k-mesh): 12 s on 16 vCPUs (Intel Xeon)."]}}